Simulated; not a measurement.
{"material": "amorphous Sn₃₄Ga₃₃Zn₃₃ oxide", "nominal_atomic_percent": {"Ga": 13.17, "O": 60.08, "Sn": 13.57, "Zn": 13.17}, "how_its_cells_were_made": "The learned potential PET-MAD-S 1.6 cooled 6 melts of about 101 atoms (starting temperature 3300 to 3600 K) at 73 to 79 K/ps, with its pressure corrected to DFT's, to 45% of their starting temperature, and then to 300 K in a few ps. VASP, in r²SCAN+rVV10 without spin, then relaxed each glass's atoms and volume at 0 K. Springs kept the hot anions from pairing. So fast a quench leaves more disorder than a real glass has, and the composition may really crystallise or unmix.", "cell": "Number 6 of 6. One cell's values scatter about the glass's.", "atoms_in_the_cell": {"Ga": 14, "O": 61, "Sn": 13, "Zn": 14}, "structure": {"method": "A learned potential's quench, last relaxed in r²SCAN+rVV10 by our DFT code.", "cubic_cell_side_angstrom": 10.689, "positions_angstrom": {"Ga": [[6.25, 8.6, 6.04], [3.44, 4.4, 4.1], [7.26, 0.36, 0.15], [9.62, 7.38, 2.91], [7.31, 6.39, 0.71], [6.63, 8.63, 2.61], [1.7, 9.66, 4.5], [2.06, 2.35, 10.13], [5.57, 2.71, 5.5], [4.02, 0.0, 10.67], [4.27, 0.2, 5.37], [8.06, 3.76, 5.41], [8.56, 9.64, 7.7], [4.04, 4.62, 8.94]], "O": [[4.55, 3.23, 10.2], [7.25, 1.69, 9.2], [7.78, 7.88, 6.99], [5.26, 7.59, 2.01], [3.27, 6.39, 4.76], [9.98, 7.87, 4.64], [5.65, 1.02, 4.48], [5.44, 7.09, 6.92], [2.87, 0.84, 9.48], [0.26, 4.55, 0.25], [8.54, 3.73, 10.19], [1.6, 2.63, 6.38], [8.48, 9.8, 9.59], [1.57, 0.17, 7.01], [2.07, 8.41, 3.14], [1.73, 3.63, 3.87], [10.08, 8.48, 7.44], [0.63, 6.06, 8.44], [4.19, 3.83, 5.67], [9.52, 0.67, 7.46], [9.05, 3.99, 2.37], [0.53, 5.54, 5.76], [3.23, 5.44, 2.4], [0.57, 9.43, 9.84], [6.35, 7.3, 10.03], [10.08, 8.92, 1.85], [4.43, 9.1, 5.76], [0.23, 5.98, 2.94], [6.74, 10.19, 1.74], [3.09, 5.54, 7.48], [6.99, 10.26, 6.8], [8.8, 5.36, 4.91], [0.18, 2.2, 2.59], [3.33, 8.99, 0.31], [6.67, 3.63, 4.24], [6.43, 4.82, 1.01], [5.65, 10.52, 9.88], [0.14, 10.65, 4.56], [4.6, 1.28, 6.86], [3.64, 5.87, 10.27], [8.56, 5.63, 7.75], [1.23, 0.12, 1.89], [4.16, 2.96, 2.99], [10.21, 3.64, 7.98], [5.96, 4.72, 8.65], [3.87, 0.69, 1.67], [1.76, 8.38, 5.9], [8.44, 0.94, 3.63], [1.12, 7.17, 0.51], [7.16, 2.79, 6.66], [2.28, 3.09, 1.07], [8.86, 6.61, 10.35], [2.85, 8.15, 8.32], [6.68, 2.11, 1.14], [7.92, 7.27, 2.22], [2.77, 0.49, 4.34], [6.92, 8.9, 4.38], [0.27, 1.98, 10.06], [2.48, 3.48, 8.71], [9.74, 2.86, 5.23], [9.1, 0.91, 0.82]], "Sn": [[1.21, 9.15, 7.89], [9.92, 2.9, 0.87], [1.54, 8.98, 1.17], [9.82, 5.11, 9.37], [9.95, 0.29, 2.64], [1.32, 4.42, 7.27], [2.42, 1.84, 2.65], [10.48, 4.16, 3.85], [6.53, 3.34, 10.2], [3.47, 7.3, 6.55], [9.51, 6.76, 6.25], [0.14, 1.33, 6.06], [6.81, 6.49, 8.26]], "Zn": [[8.62, 2.44, 8.01], [5.92, 0.66, 8.14], [7.15, 3.57, 2.45], [5.58, 1.14, 2.48], [10.1, 0.35, 9.78], [7.41, 0.13, 4.88], [1.3, 6.87, 4.43], [1.53, 5.45, 1.42], [9.61, 8.37, 10.5], [4.56, 7.49, 0.16], [2.08, 6.74, 9.55], [3.76, 7.2, 3.04], [4.1, 4.1, 1.25], [2.86, 1.65, 7.61]]}}, "density": {"method": "The volume that VASP's r²SCAN+rVV10 gave after the learned potential's quench.", "known_error": "It was 4% from the measured density (root mean square) in 45 oxide glasses and dense films.", "g_per_cm3": 6.0}, "thermal_conductivity": {"method": "Calculated by the harmonic theory of Allen and Feldman, in r²SCAN+rVV10 without spin, by our plane-wave PAW DFT code. That relaxed the cell's atoms again at its volume, to 0.003 eV/Å, and found its force constants by perturbation theory, at 500 eV and Γ. They were interpolated to 4×4×4 wavevectors, with the long-ranged forces of the Born charges. A mode's diffusivity sums its couplings to the others by the heat flux, and we gave that sum's delta function a Gaussian's standard deviation of 1 meV, which is four spacings of the lower half of the modes. The modes have Bose–Einstein statistics, and the structure is frozen at every temperature. Anharmonicity, the long free paths of sound waves, any electrons' heat and a film's interfaces are left out.", "known_error": "It usually reads low, and it failed its check on films. For about 55 bulk oxide glasses at room temperature, it gave a median 0.8 of the measured value, and 0.65 to 1.1 for eight in ten. About a quarter of those were measured as diffusivities, which we multiplied by our own heat capacities. For 19 oxide and nitride films the median was 0.8 too, but that range was 0.5 to 1.6, and it predicted the changes between one laboratory's films no better than assuming none. In–Zn and In–Ga–Zn oxides read 0.45 to 0.75, and no oxide of Hf or Zr could be checked. Other temperatures are nearly unchecked, and the cold values can be much lower still, as Si₃N₄'s was at 100 K.", "at_300_k_w_per_m_k": 0.824, "along_x_y_and_z_at_300_k_w_per_m_k": [0.895, 0.779, 0.796], "by_temperature_w_per_m_k": {"100 K": 0.457, "150 K": 0.607, "200 K": 0.707, "250 K": 0.776, "300 K": 0.824, "400 K": 0.881, "500 K": 0.913, "600 K": 0.932}}, "dielectric_response": {"method": "Perturbation theory in r²SCAN+rVV10 by our DFT code, on a shifted 2×2×2 mesh, with the ions' part from the harmonic modes at Γ. One soft mode can dominate that part in a cell.", "known_error": "These weren't themselves checked against measurements. In 356 oxide cells both constants were a median 2% above those of a method in VASP, whose static constant erred by about 25% against measured oxides. That one was 1.6 to 1.8 times too high for five of nine films with much La or Zr, and only 0.4 to 0.6 of the four highest measured constants, those of Nb₂O₅, SrTa₂O₆, LaLuO₃ and a bismuth borate.", "electronic_dielectric_constant": 4.09, "static_dielectric_constant": 13.4, "mean_born_charges_e": {"Ga": 2.97, "O": -2.04, "Sn": 4.03, "Zn": 2.18}}, "run_times": ["r²SCAN+rVV10 relaxation, perturbation theory with a field and Allen–Feldman sums in our DFT code (102 atoms): 651 s on 16 vCPUs (AMD EPYC)."]}